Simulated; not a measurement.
{"formula": "NbMn3Pt12", "space_group": "P4/mmm", "property": "Bader charges", "method": {"name": "r²SCAN, with Bader's analysis of the density", "program": "our DFT code", "known_error": "In our tests on over 100 crystals, our DFT code's and VASP's mean charges of an element differed by 0.01 e in the median, and by about 0.3 e at most, in perchlorates, where our DFT code's match a calculation with all the electrons."}, "notes": ["Sites are numbered by element in the order of the structure's list, and are given only where an element's atoms differ by 0.05 e or more.", "A Bader charge is not an oxidation state: in a salt it's usually smaller, and in an alloy it also counts how the atoms share the space.", "Our own script averages the atoms' charges, and gives any maximum of the density on a bond between two like atoms of a non-metal or metalloid to those atoms.", "Electrons between the atoms, as in an electride, count as an atom's unless the density has a maximum there.", "The values leave out spin–orbit coupling.", "The remaining notes are on the crystal's structure and ground state.", "r²SCAN can give a metal moments that are too large, or that the real one lacks, and can choose the wrong order."], "caution": "The crystal's structure or ground state is in some doubt; see the notes after the results.", "values": {"mean_charges_e": {"Nb": 1.75, "Mn": 1.12, "Pt": -0.43}, "charges_of_unlike_sites_e": {"Pt1": -0.53, "Pt2": -0.36, "Pt3": -0.4, "Pt4": -0.46, "Pt5": -0.39}, "mean_basin_volumes_Å3": {"Nb": 11.3, "Mn": 9.7, "Pt": 16.8}}, "structure": {"cell": {"a": 3.935, "c": 15.657}, "sites": [["Nb", "1a", 0, 0, 0], ["Mn", "1b", 0, 0, 0.5], ["Mn", "2g", 0, 0, 0.2548], ["Pt", "1c", 0.5, 0.5, 0], ["Pt", "1d", 0.5, 0.5, 0.5], ["Pt", "2h", 0.5, 0.5, 0.2506], ["Pt", "4i", 0, 0.5, 0.1245], ["Pt", "4i", 0, 0.5, 0.376]], "relaxed_in": "r²SCAN", "starting_structure": "a calculated one from the Alexandria database"}, "ground_state": {"method": "r²SCAN", "program": "our DFT code", "energy_above_hull_meV_per_atom": 4, "magnetic_order": "antiferromagnetic", "kind_of_order_is_decided_in_this_method": false}, "notes_on_the_results": {"notes": ["The remaining notes are on the crystal's structure and ground state.", "The magnetic order is undecided, since the lowest states are too close to rank with confidence."]}, "run_times": {"this_property": ["Our DFT code, r²SCAN single point with Bader charges (32 atoms, 576 k-points, spin-polarised): 4.3 min on 16 vCPUs (Intel Xeon)."]}}